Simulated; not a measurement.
{"property": "binding energies and charge levels of a defect pair", "host": "fluorite CaF₂", "formula": "CaF2", "space_group": "Fm-3m", "defect": "La on a site of Ca next to a vacancy of Ca", "symbol": "La_Ca–v_Ca", "method": "The defects' values and the gaps are calculated by DFT, and not measured. The main ones are the hybrid HSE06's, with PBE0's and r²SCAN's beside them where those were obtained. The program is the DFT code, a plane-wave PAW code, at 420 eV, with one mean-value k-point in each supercell. In every functional the cell is held at r²SCAN's lattice, and the host's sites and the distances between them are r²SCAN's. At each charge r²SCAN relaxed many starts in the small cell (sites, bonds made or broken, spins and random moves), and the best of those in the main cell. HSE06 then relaxed the best few at the charges that might be stable, with further starts where a carrier might settle on one atom. PBE0, whose gap is wider, relaxed HSE06's lowest states again. Charged cells have Kumagai and Oba's correction (Phys. Rev. B 89, 195205), by our own code, with the static permittivity. Band edges are the perfect crystal's in the same functional, a hybrid's from a coarse mesh plus r²SCAN's change to a fine one, and they aren't shifted to the measured gap. As a check of the size, r²SCAN's lowest structures were relaxed again in the large cell. There is no spin–orbit coupling, dispersion term or vibrational energy. Each run's spin is collinear and fixed. Open shells with no net spin were tried only on dangling bonds in a covalent crystal, or where some moments had turned over by themselves. Holes on separate anions were mostly tried only with parallel spins, so their net spin is undecided.", "known_error": "Against 60 measured levels of pairs, most of them in Si and none a deep one in an oxide, this method's HSE06 missed by 0.09 eV on average and by at most 0.42, so close levels or spins may be in the wrong order, and 14 of the 60 came out metastable or at or beyond a band's edge. Against 18 measured binding energies HSE06 missed by 0.21 eV on average and by at most 0.74, nearly always binding too strongly. Other functionals' values weren't checked against measurements. Levels in wide-gap oxides and nitrides are probably less sure, since they move with the share of exact exchange. The large cell moved about 95% of r²SCAN's levels and bindings by 0.09 eV or less, though it tends to move a layered host's further. Searching 61 defects again, with three times the random moves, found a lower state in HSE06 for 5 of them, by 0.2 to 0.5 eV, and at 7 of 183 stable charges.", "definitions": "The two parts are nearest neighbours of their kinds of site, and an interstitial lies beside its partner or on an atom beside it. A binding energy is the separate parts' energy less the pair's, so it's positive where they attract. At a fixed charge the parts share it in the cheapest way that their counted states allow, which may leave a hole (h⁺) or an electron (e⁻) to the crystal. At a given Fermi level each has its own stable charge, and electrons come and go at that level. A neutral defect is the lowest of its neutral state and its charged ones with their carriers given to the crystal, at the band's edge or self-trapped. Each charge has the lowest sites, shape and spin that were found for it, so a level may join states on unlike sites. Levels are thermodynamic. Stable charges, structures and unlabelled values are HSE06's. A level at or just beyond an edge is of a localised state, and may lie inside the real gap, above all where HSE06's is too narrow. Another functional's values are for the same charges, from its own valence band, and may lie outside its own gap. They're left out where no such state was obtained in it, or its lowest isn't counted. A state isn't counted if a carrier has over 30% of its weight spread on the far half of the atoms, so shallow, hydrogen-like levels are missing, and such a donor or acceptor shows as charged across the gap. Nor is one in which the host breaks down at an extreme charge, by joining its anions with more holes than the parts bring or by further atoms leaving their sites, though most that have a milder charge's shape do count, as do most pairs with v_O at +2. Such states weren't searched in full. A state's energy is its cell's less the perfect cell's, with its electrons exchanged at the valence band's top and no reservoir for its atoms. Its nearest atoms are in Å from its middle. An atom's moment is the spin in its share of the cell, which can be a neighbour's dangling bond's. A small v is a vacancy.", "notes_with_values_in_HSE06_unless_they_name_another_method": ["Some of these results are doubtful; see the notes after them."], "band_gap_eV": {"HSE06": 9.45, "PBE0": 10.22, "r2SCAN": 8.03}, "binding_energies": {"at_fixed_charge": [{"reaction": "La_Ca(+1) + v_Ca(+1) → La_Ca–v_Ca(+2)", "binding_eV": {"HSE06": -0.09, "r2SCAN": -0.04}}, {"reaction": "La_Ca(+1) + v_Ca(0) → La_Ca–v_Ca(+1)", "binding_eV": {"HSE06": 0.38, "PBE0": 0.38, "r2SCAN": 0.39, "r2SCAN_in_the_large_cell": 0.39}}, {"reaction": "La_Ca(+1) + v_Ca(-1) → La_Ca–v_Ca(0)", "binding_eV": {"HSE06": 0.8, "PBE0": 0.8, "r2SCAN": 0.71, "r2SCAN_in_the_large_cell": 0.69}}, {"reaction": "La_Ca(+1) + v_Ca(-2) → La_Ca–v_Ca(-1)", "binding_eV": {"HSE06": 1.17, "PBE0": 1.17, "r2SCAN": 1.19, "r2SCAN_in_the_large_cell": 1.13}}], "by_fermi_level_in_HSE06": [{"fermi_level": "the host's own trapped hole's", "reaction": "La_Ca(+1) + v_Ca(+1) → La_Ca–v_Ca(+2)", "doubt": "Undecided, since in HSE06 it would move by -0.4 eV with the rearranged states that aren't counted.", "binding_eV": {"HSE06": -0.09}}, {"fermi_level": "mid-gap", "reaction": "La_Ca(+1) + v_Ca(-2) → La_Ca–v_Ca(-1)", "binding_eV": {"HSE06": 1.17}}, {"fermi_level": "the conduction band's bottom", "reaction": "La_Ca(-2) + v_Ca(-2) → La_Ca–v_Ca(-1) + 3 e⁻", "binding_eV": {"HSE06": -0.45}}], "between_neutral_defects_in_HSE06": {"binding_eV": {"HSE06": 7.77}, "with_their_carriers_in_the_crystal": []}}, "stable_charges_in_HSE06": [2, 1, 0, -1], "charge_transition_levels": [{"transition": "(+2/+1)", "above_valence_band_eV": {"HSE06": 0.65, "r2SCAN": -0.3}, "below_conduction_band_in_HSE06_eV": 8.81}, {"transition": "(+1/0)", "above_valence_band_eV": {"HSE06": 1.22, "PBE0": 1.62, "r2SCAN": 0.1, "r2SCAN_in_the_large_cell": 0.07}, "below_conduction_band_in_HSE06_eV": 8.23}, {"transition": "(0/-1)", "above_valence_band_eV": {"HSE06": 1.48, "PBE0": 1.87, "r2SCAN": 0.53, "r2SCAN_in_the_large_cell": 0.55}, "below_conduction_band_in_HSE06_eV": 7.97}], "levels_at_or_just_beyond_an_edge_in_HSE06": [{"transition": "(-1/-2)", "above_valence_band_eV": {"HSE06": 9.5, "PBE0": 9.9, "r2SCAN": 8.25, "r2SCAN_in_the_large_cell": 8.21}, "below_conduction_band_in_HSE06_eV": -0.04, "below_conduction_band_in_PBE0_eV": 0.32}], "parts_alone": {"La_Ca": {"stable_charges_in_HSE06": [1, 0, -1, -2], "charge_transition_levels": [{"transition": "(+1/0)", "above_valence_band_eV": {"HSE06": 8.61, "PBE0": 9.01, "r2SCAN": 7.37, "r2SCAN_in_the_large_cell": 7.38}, "below_conduction_band_in_HSE06_eV": 0.84}, {"transition": "(0/-1)", "above_valence_band_eV": {"HSE06": 8.78, "PBE0": 9.18, "r2SCAN": 7.7, "r2SCAN_in_the_large_cell": 7.68}, "below_conduction_band_in_HSE06_eV": 0.67}, {"transition": "(-1/-2)", "above_valence_band_eV": {"HSE06": 9.35, "r2SCAN": 8.13}, "below_conduction_band_in_HSE06_eV": 0.11}]}, "v_Ca": {"stable_charges_in_HSE06": [1, 0, -1, -2], "charge_transition_levels": [{"transition": "(+1/0)", "above_valence_band_eV": {"HSE06": 1.12, "r2SCAN": 0.13}, "below_conduction_band_in_HSE06_eV": 8.33}, {"transition": "(0/-1)", "above_valence_band_eV": {"HSE06": 1.64, "PBE0": 2.04, "r2SCAN": 0.42, "r2SCAN_in_the_large_cell": 0.37}, "below_conduction_band_in_HSE06_eV": 7.81}, {"transition": "(-1/-2)", "above_valence_band_eV": {"HSE06": 1.84, "PBE0": 2.23, "r2SCAN": 1.0, "r2SCAN_in_the_large_cell": 0.99}, "below_conduction_band_in_HSE06_eV": 7.61}]}}, "states": [{"method": "HSE06", "charge": 2, "stable_for_fermi_levels_eV": [0.0, 0.65], "net_spin_μB": 1, "structure": "One F lies between the sites, with 1 F at 1.41 Å and 1 Ca at 2.46 Å. One F lies between the sites, with 1 F at 1.41 Å. One La lies on an 8-fold site of Ca, with 8 F at 2.33 to 2.42 Å. An 8-fold site of Ca is empty, 1.80 Å from the F, 1.21 Å from the F and 3.75 Å from the La. A 4-fold site of F is empty, 1.70 Å from the F, 1.36 Å from the F and 4.43 Å from the La. A 4-fold site of F is empty, 1.21 Å from the F, 2.12 Å from the F and 4.42 Å from the La. Its largest moments, in μB, are 0.54 on F and 0.45 on F.", "energy_eV": {"HSE06": -2611.721}, "of_which_Kumagai_Oba_correction_eV": 0.74, "nearest_atoms": ["F 0.34 0.55 0.30", "F -0.85 0.71 -0.45", "La 1.44 -2.98 0.05", "F -2.44 -1.66 0.85", "F -2.65 1.15 -1.51", "F -2.55 -1.71 -1.09", "F 0.25 -1.71 -1.50", "F 0.25 -1.76 1.64", "F 0.10 -4.43 -1.31", "F 0.11 -4.46 1.40", "F 2.85 -4.39 1.40", "F 2.92 -1.64 1.42", "F 2.92 -1.65 -1.33", "F 2.85 -4.38 -1.33", "F 0.13 1.02 3.85", "Ca 1.70 2.58 0.02", "F 0.16 1.05 -3.78", "Ca -1.34 2.44 2.82", "F 0.18 3.52 -1.36", "F 0.17 3.53 1.40", "Ca 1.58 -0.40 -2.82", "F 2.66 1.05 1.43", "Ca -1.33 2.47 -2.78", "Ca 1.58 -0.41 2.92", "F 2.69 1.06 -1.36", "F -2.64 1.15 1.54"], "next_state_found": {"method": "HSE06", "higher_by_eV": {"HSE06": 0.3}, "net_spin_μB": 1, "structure": "One La lies on an 8-fold site of Ca, with 8 F at 2.31 to 2.44 Å. An 8-fold site of Ca is empty, 3.75 Å from the La. Its largest moments, in μB, are 0.62 on F, 0.60 on F, -0.57 on F, -0.42 on F, 0.39 on F and 0.38 on F. With opposed moments it may be a broken-symmetry stand-in, in which case the true spin state and the gaps to other spins may differ."}}, {"method": "HSE06", "charge": 1, "stable_for_fermi_levels_eV": [0.65, 1.22], "net_spin_μB": 0, "structure": "One F lies between the sites, with 1 F at 1.41 Å and 1 Ca at 2.45 Å. One F lies between the sites, with 1 F at 1.41 Å. One La lies on an 8-fold site of Ca, with 8 F at 2.30 to 2.46 Å. A 4-fold site of F is empty, 1.67 Å from the F, 1.37 Å from the F and 5.83 Å from the La. A 4-fold site of F is empty, 1.26 Å from the F, 2.13 Å from the F and 4.43 Å from the La. An 8-fold site of Ca is empty, 1.80 Å from the F, 1.17 Å from the F and 3.75 Å from the La.", "energy_eV": {"HSE06": -2611.075}, "of_which_Kumagai_Oba_correction_eV": 0.141, "nearest_atoms": ["F 1.24 0.17 0.09", "F 0.03 0.89 0.24", "La -2.98 -2.25 -0.77", "F -1.79 1.90 0.73", "F -1.78 -1.03 -2.31", "F -1.69 -1.08 0.78", "F -1.66 -3.71 -2.12", "F -4.43 -0.93 0.60", "F -4.47 -0.93 -2.12", "F -4.40 -3.67 -2.13", "F -4.40 -3.67 0.62", "F 1.03 4.20 0.61", "F 1.01 -3.40 0.61", "Ca 2.58 0.41 2.14", "F -1.68 -3.80 0.63", "F 1.05 1.78 3.08", "F 1.06 -0.98 3.09", "Ca 2.44 -2.40 -0.90", "Ca 2.44 3.19 -0.90", "Ca -0.46 3.20 2.02", "F 3.54 -0.97 0.61", "Ca -0.41 -2.42 2.09", "F 3.56 1.81 0.63", "F 1.16 1.91 -2.18", "F -1.84 1.88 -2.27", "F 1.15 -1.15 -2.23"], "next_state_found": {"method": "HSE06", "higher_by_eV": {"HSE06": 0.09}, "net_spin_μB": 0, "structure": "One F lies between the sites, with 1 F at 1.42 Å. One F lies between the sites, with 1 F at 1.42 Å and 1 Ca at 2.45 Å. One La lies on an 8-fold site of Ca, with 8 F at 2.33 to 2.44 Å. A 4-fold site of F is empty, 2.15 Å from the F, 1.26 Å from the F and 4.43 Å from the La. A 4-fold site of F is empty, 1.37 Å from the F, 1.67 Å from the F and 4.42 Å from the La. An 8-fold site of Ca is empty, 1.20 Å from the F, 1.80 Å from the F and 3.74 Å from the La."}}, {"method": "HSE06", "charge": 0, "stable_for_fermi_levels_eV": [1.22, 1.48], "net_spin_μB": 1, "structure": "One La lies on an 8-fold site of Ca, with 8 F at 2.30 to 2.45 Å. An 8-fold site of Ca is empty, 3.76 Å from the La. Its largest moments, in μB, are 0.50 on F and 0.49 on F.", "energy_eV": {"HSE06": -2609.854}, "of_which_Kumagai_Oba_correction_eV": 0, "nearest_atoms": ["La -1.33 0.00 1.33", "F 2.64 0.95 -2.63", "F 2.64 -1.00 -2.64", "F -0.12 1.53 0.12", "F -0.12 -1.54 0.12", "F -0.01 -1.36 2.81", "F -2.81 -1.36 0.02", "F -2.82 1.36 0.02", "F -0.02 1.38 2.81", "F -2.76 1.36 2.76", "F -2.76 -1.38 2.76", "F -0.19 1.50 -2.82", "F 2.83 1.51 0.19", "F 2.84 -1.51 0.19", "F -0.19 -1.53 -2.82"], "next_state_found": {"method": "HSE06", "higher_by_eV": {"HSE06": 0.03}, "net_spin_μB": 1, "structure": "One La lies on an 8-fold site of Ca, with 8 F at 2.30 to 2.44 Å. An 8-fold site of Ca is empty, 3.75 Å from the La. Its largest moments, in μB, are 0.57 on F and 0.42 on F."}}, {"method": "HSE06", "charge": -1, "stable_for_fermi_levels_eV": [1.48, 9.45], "net_spin_μB": 0, "structure": "One La lies on an 8-fold site of Ca, with 8 F at 2.30 to 2.43 Å. An 8-fold site of Ca is empty, 3.76 Å from the La.", "energy_eV": {"HSE06": -2608.375}, "of_which_Kumagai_Oba_correction_eV": 0.272, "nearest_atoms": ["La -1.33 0.00 1.33", "F -0.12 -1.53 0.12", "F -0.12 1.54 0.12", "F -2.81 -1.35 0.01", "F -2.81 1.37 0.01", "F -0.01 1.36 2.81", "F -0.01 -1.36 2.81", "F -2.75 1.37 2.76", "F -2.75 -1.37 2.75", "F -0.18 -1.50 -2.81", "F 2.83 1.49 -2.83", "F 2.83 -1.50 -2.82", "F 2.81 1.50 0.18", "F -0.18 1.51 -2.81", "F 2.82 -1.51 0.18"]}, {"method": "HSE06", "charge": -2, "stable_for_fermi_levels_eV": null, "net_spin_μB": 1, "structure": "One La lies on an 8-fold site of Ca, with 8 F at 2.37 to 2.50 Å. An 8-fold site of Ca is empty, 3.89 Å from the La. Its largest moments, in μB, are 0.28 on La.", "energy_eV": {"HSE06": -2598.88}, "of_which_Kumagai_Oba_correction_eV": 0.953}, {"method": "HSE06", "charge": -3, "stable_for_fermi_levels_eV": null, "net_spin_μB": 0, "structure": "One F lies between the sites, with 8 F at 2.45 to 2.55 Å, 1 La at 2.52 Å and 3 Ca at 2.62 to 2.66 Å. One La lies on an 8-fold site of Ca, with 8 F at 2.36 to 2.52 Å. An 8-fold site of Ca is empty, 4.64 Å from the F and 3.80 Å from the La. A 4-fold site of F is empty, 4.41 Å from the F and 2.45 Å from the La. The two empty sites are 5.93 Å apart. Those two atoms are 2.52 Å apart.", "energy_eV": {"HSE06": -2589.297}, "of_which_Kumagai_Oba_correction_eV": 1.899}, {"method": "HSE06", "charge": -4, "stable_for_fermi_levels_eV": null, "net_spin_μB": 1, "structure": "One La lies on an 8-fold site of Ca, with 8 F at 2.43 to 2.76 Å. One F lies between the sites, with 1 La at 2.43 Å, 4 Ca at 2.43 to 2.78 Å and 7 F at 2.47 to 2.66 Å. An 8-fold site of Ca is empty, 3.76 Å from the La and 4.69 Å from the F. A 4-fold site of F is empty, 2.10 Å from the La and 2.17 Å from the F. The two empty sites are 4.51 Å apart. Those two atoms are 2.43 Å apart. Its largest moments, in μB, are 0.43 on La.", "energy_eV": {"HSE06": -2579.007}, "of_which_Kumagai_Oba_correction_eV": 3.575}, {"method": "HSE06", "charge": -5, "stable_for_fermi_levels_eV": null, "net_spin_μB": 0, "structure": "One F lies between the sites, with 1 La at 2.45 Å, 4 Ca at 2.46 to 2.79 Å and 7 F at 2.49 to 2.69 Å. One La lies on an 8-fold site of Ca, with 8 F at 2.45 to 2.66 Å. A 4-fold site of F is empty, 2.14 Å from the F and 2.11 Å from the La. An 8-fold site of Ca is empty, 6.03 Å from the F and 4.06 Å from the La. The two empty sites are 5.93 Å apart. Those two atoms are 2.45 Å apart.", "energy_eV": {"HSE06": -2568.206}, "of_which_Kumagai_Oba_correction_eV": 5.278}], "search": {"charges_tried": [-5, -4, -3, -2, -1, 0, 1, 2, 3], "r2SCAN_relaxations_in_the_small_cell": 543, "r2SCAN_relaxations_in_the_main_cell": 68, "HSE06_relaxations": 51}, "host_crystal": {"lattice": "relaxed in r²SCAN", "primitive_cell_Å": ["2.7193 -2.7193 0.0000", "-2.7193 0.0000 -2.7193", "2.7193 2.7193 0.0000"], "atoms_Å": ["Ca 0.0000 0.0000 0.0000", "F 1.3596 -1.3596 -1.3596", "F 1.3596 1.3596 -1.3596"], "static_permittivity_in_r2SCAN_xx_yy_zz": [7.2, 7.2, 7.2], "supercells": {"small": {"atoms": 72, "nearest_image_Å": 10.2}, "main": {"atoms": 120, "nearest_image_Å": 12.8, "matrix": [[-4, -3, -1], [-2, 2, 1], [-2, -3, -4]], "k_point": [0.23, -0.23, 0.25]}, "large": {"atoms": 240, "nearest_image_Å": 16.3}}}, "notes_on_the_results": {"notes_with_values_in_HSE06_unless_they_name_another_method": ["La_Ca–v_Ca(+2) has more of the host's atoms off their sites than at -1, so its further carriers may be held by the rearranged host as much as by the defect.", "La_Ca–v_Ca(+2) wasn't searched in full, and its shape wasn't carried to further charges.", "La_Ca–v_Ca(+1) has more of the host's atoms off their sites than at -1, so its further carriers may be held by the rearranged host as much as by the defect.", "La_Ca(-1) has more of the host's atoms off their sites than at +1, so its further carriers may be held by the rearranged host as much as by the defect.", "La_Ca(-2) has more of the host's atoms off their sites than at +1, so its further carriers may be held by the rearranged host as much as by the defect.", "La_Ca(-2) has more electrons than such parts usually hold, near the conduction band, so some may be the host's own.", "La_Ca(-2) wasn't searched in full, and its shape wasn't carried to further charges or to pairs, so a pair's binding against it may be too weak.", "v_Ca(+1) has more of the host's atoms off their sites than at -2, so its further carriers may be held by the rearranged host as much as by the defect.", "v_Ca(+1) wasn't searched in full, and its shape wasn't carried to further charges or to pairs, so a pair's binding against it may be too weak.", "v_Ca(0) has more of the host's atoms off their sites than at -2, so its further carriers may be held by the rearranged host as much as by the defect.", "v_Ca(+2) has a state in which atoms of the host have joined or left their sites to take the further holes, which isn't counted. It would lie under the less positive charges for a Fermi level below 0.76 eV.", "In HSE06 the host traps a hole by itself, 0.40 eV from the band's edge, so a further one that a defect holds no more than 0.05 eV deeper isn't counted."]}, "run_times": ["search of many r²SCAN relaxations, four at a time, in the small cell, 14 runs (71 to 72 atoms): 399 to 2,191 s each on 16 vCPUs (AMD EPYC, Intel Xeon).", "r²SCAN relaxation, in the main cell, 69 runs: 34 to 218 s each on 8 vCPUs (AMD EPYC, Intel Xeon).", "HSE06 band edges, in the primitive cell (3 atoms): 7 s on 32 vCPUs (AMD EPYC).", "r²SCAN band edges, in the primitive cell, 2 runs (3 atoms): 5 to 17 s each on 32 vCPUs (AMD EPYC).", "HSE06 relaxation, in the main cell, 52 runs: 5 to 22 s each on one H100.", "r²SCAN relaxation, in the large cell, 7 runs: 4 to 11 s each on one H100.", "PBE0 relaxation, in the main cell, 7 runs: 5 to 10 s each on one H100.", "PBE0 band edges, in the primitive cell (3 atoms): 6 s on 32 vCPUs (AMD EPYC)."]}